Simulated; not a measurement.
{"title": "The residual resistivity of Cu (fcc) with Ga on sites of Cu, 12.0 for each 100 of all its sites", "composition, at.%": {"Cu": 88.0, "Ga": 12.0}, "the perfect crystal": "Cu (fcc), Fm-3m (225)", "series": ["The residual resistivity of Cu (fcc) with Ga on sites of Cu", "The residual resistivity of Cu (fcc) with defects, about 12 for each 100 of all the crystal's sites", "The residual resistivity of metals with Ga on sites of the host, about 12 for each 100 of all the crystal's sites"], "method": "The Kubo–Greenwood formula, summed by our own script on the levels and velocities of plane-wave PAW DFT in VASP 6.6.1, in r²SCAN, PBEsol and LDA, all on structures that PBEsol relaxed at 400 eV on 2×2×2 k-points. Each method has one self-consistent run on each cell, on 8 other inequivalent k-points, at 400 eV, with a Gaussian smearing of 0.1 eV and the PBE PAW datasets Cu and Ga. The runs have no spin, and no moments were tried. A periodic cell conducts perfectly by itself, so each one's conductivity, as a mean over directions, was summed with an added scattering rate η of 0.1 to 0.5 eV (a Lorentzian's half width), and fitted to 1/(ρ + aη) + cη. The result is the cells' mean ρ, and the extrapolation is our own. The atoms are at rest, so it leaves out phonons, as well as grain boundaries, surfaces, spin–orbit coupling and localisation beyond the cell.", "structures found by": "Three supercells of different shapes each had 208 Cu sites. In each, 25 random Cu atoms were replaced by Ga. Each cell was shaken and relaxed on the learned potential PET-MAD, and PBEsol then relaxed its atoms and its cell. The disorder is frozen in, and wasn't annealed. We didn't calculate whether the crystal would hold so much, or would hold it in this form, so a real film may instead have other defects, clusters or a second phase.", "our tests": "We compared about 680 of our results with about 3 defects for each 100 sites, in PBEsol, with the dilute limit by another method and program, which they needn't match exactly. In hosts with ample carriers, about 530 defects with no spin gave a median of 0.99 times that limit, with four fifths between 0.78 and 1.22 times, and all between 0.3 and 2.5. Another 70 weak scatterers, whose limit is under 5 µΩ·cm, gave 0.8 to 2.3 times, and 34 that were run with spin 0.2 to 1.9. In semimetals and other hosts with few carriers, 46 gave 0.1 to 3.3 times. That leaves out the cases that we call unresolved and ten whose guests lay in another place, and no larger amount was compared. The functionals share these errors, so their spread is no bound on them.", "lab check": "This method narrowly passed its lab check on crystals. r²SCAN (or PBEsol, for three with moments) was off by a factor of 1.32 on average, where our limit for passing is 1.35, against the measured residual resistivities of 21 crystals with 2 to 26% of vacancies or solutes. It gave 0.6 to 1.3 times the measured value, but 3.5 times for one nitride whose perfect crystal is unstable. It put in the right order all ten pairs that differ only in amount, and whose measured values differ by over 20%. None had interstitials or exchanged atoms, and none was of NiAl, TiN, Ru, Mo, Rh or Ir.", "results": {"r²SCAN": {"the residual resistivity, in µΩ·cm": 9.2, "the same from each cell alone, µΩ·cm": [8.7, 9.7, 9.2], "the same from η of 0.2 to 0.6 eV, µΩ·cm": 9.8, "the same for the perfect crystal, which should give zero, µΩ·cm": 0.0, "states at the Fermi level, per eV and atom": 0.28, "the perfect crystal's states there": 0.29}, "PBEsol": {"the residual resistivity, in µΩ·cm": 8.8, "the same from each cell alone, µΩ·cm": [8.3, 9.3, 8.8], "the same from η of 0.2 to 0.6 eV, µΩ·cm": 9.4, "the same for the perfect crystal, which should give zero, µΩ·cm": 0.0, "states at the Fermi level, per eV and atom": 0.3, "the perfect crystal's states there": 0.31}, "LDA": {"the residual resistivity, in µΩ·cm": 8.8, "the same from each cell alone, µΩ·cm": [8.3, 9.3, 8.9], "the same from η of 0.2 to 0.6 eV, µΩ·cm": 9.3, "the same for the perfect crystal, which should give zero, µΩ·cm": 0.0, "states at the Fermi level, per eV and atom": 0.29, "the perfect crystal's states there": 0.31}}, "the methods' range, as % of their mean": 4, "the resistivity over the number of defects for each 100 of all the sites, µΩ·cm": {"r²SCAN": 0.77, "PBEsol": 0.73, "LDA": 0.73}, "each element's rough share of the states at the Fermi level within the atoms' spheres, in r²SCAN, %": {"Cu": 88, "Ga": 12}, "the relaxed cells, in PBEsol": {"density, g/cm³": 9.15, "the perfect crystal's density, g/cm³": 9.37, "swelling over the perfect crystal with as many sites, % by volume (unsure by 0.5 points or more)": 3.5, "the largest principal strain of any cell against the perfect crystal, at equal volumes, % (unsure by up to 2 points)": 0.6, "rms move of the atoms from their sites, Å": 0.05, "shortest and typical distance from an atom of the first element to the nearest of the second, Å": {"Ga–Ga": [2.61, 2.73], "Ga–Cu": [2.44, 2.5], "Cu–Cu": [2.47, 2.51]}}, "the first cell": {"vectors, Å": [[3.589, -9.041, 9.004], [3.568, -7.246, -10.809], [12.519, 5.425, 0.017]], "atoms, Å": [["Cu", 16.06, -3.64, -9.0], ["Cu", 16.07, -5.46, -7.2], ["Cu", 16.08, -7.26, -5.39], ["Cu", 14.28, -10.83, -3.61], ["Cu", 16.08, -9.02, -3.58], ["Cu", 17.89, -7.25, -3.57], ["Cu", 16.07, -10.85, -1.79], ["Cu", 10.73, -5.47, -8.99], ["Cu", 12.5, -3.63, -8.97], ["Cu", 14.29, -1.83, -8.97], ["Cu", 8.95, -9.07, -7.2], ["Cu", 10.73, -7.27, -7.19], ["Cu", 12.53, -5.46, -7.18], ["Cu", 14.3, -3.64, -7.18], ["Cu", 8.96, -10.85, -5.41], ["Cu", 10.73, -9.05, -5.41], ["Cu", 12.51, -7.26, -5.4], ["Cu", 14.29, -5.45, -5.4], ["Cu", 16.07, -3.65, -5.4], ["Cu", 8.96, -12.65, -3.6], ["Cu", 10.73, -10.85, -3.6], ["Cu", 12.51, -9.05, -3.61], ["Cu", 14.29, -7.25, -3.61], ["Cu", 16.08, -5.45, -3.59], ["Cu", 8.96, -14.46, -1.79], ["Cu", 10.74, -12.65, -1.8], ["Cu", 12.5, -10.84, -1.8], ["Cu", 14.28, -9.01, -1.82], ["Cu", 16.08, -7.23, -1.79], ["Cu", 16.12, -9.01, 0.02], ["Cu", 17.89, -7.21, 0.02], ["Cu", 5.35, -7.24, -9.04], ["Cu", 8.96, -3.61, -8.99], ["Cu", 7.17, -7.27, -7.2], ["Cu", 8.95, -5.46, -7.17], ["Cu", 12.52, -1.81, -7.18], ["Cu", 14.3, -0.02, -7.19], ["Cu", 7.17, -9.08, -5.41], ["Cu", 8.95, -7.27, -5.41], ["Cu", 10.74, -5.48, -5.37], ["Cu", 12.54, -3.64, -5.38], ["Cu", 14.29, -1.83, -5.4], ["Cu", 7.18, -10.87, -3.6], ["Cu", 8.96, -9.05, -3.62], ["Cu", 10.74, -7.26, -3.6], ["Cu", 12.51, -5.45, -3.61], ["Cu", 14.3, -3.63, -3.6], ["Cu", 7.17, -12.64, -1.81], ["Cu", 8.97, -10.83, -1.81], ["Cu", 10.74, -9.04, -1.8], ["Cu", 12.51, -7.26, -1.8], ["Cu", 16.08, -3.63, -1.8], ["Cu", 7.14, -14.48, 0.02], ["Cu", 10.74, -10.83, 0.01], ["Cu", 12.49, -9.01, 0.01], ["Cu", 14.31, -7.24, 0.03], ["Cu", 16.1, -5.43, 0.03], ["Cu", 12.52, -10.86, 1.81], ["Cu", 14.33, -9.01, 1.84], ["Cu", 16.09, -7.23, 1.8], ["Cu", 3.55, -7.24, -7.22], ["Cu", 5.36, -5.42, -7.22], ["Cu", 7.15, -3.61, -7.19], ["Cu", 7.16, -5.43, -5.41], ["Cu", 8.92, -3.64, -5.38], ["Cu", 10.74, -1.82, -5.37], ["Cu", 12.52, -0.02, -5.4], ["Cu", 5.34, -9.07, -3.59], ["Cu", 7.17, -7.26, -3.61], ["Cu", 8.95, -5.48, -3.63], ["Cu", 10.76, -3.64, -3.61], ["Cu", 12.53, -1.83, -3.6], ["Cu", 14.29, -0.03, -3.58], ["Cu", 5.36, -10.86, -1.79], ["Cu", 8.97, -7.24, -1.8], ["Cu", 10.77, -5.48, -1.8], ["Cu", 12.51, -3.63, -1.79], ["Cu", 14.27, -1.83, -1.8], ["Cu", 7.14, -10.83, 0.02], ["Cu", 8.96, -9.03, 0.02], ["Cu", 10.73, -7.24, 0.02], ["Cu", 12.51, -5.44, 0.04], ["Cu", 14.28, -3.63, 0.04], ["Cu", 7.15, -12.66, 1.8], ["Cu", 8.95, -10.83, 1.82], ["Cu", 10.72, -9.04, 1.8], ["Cu", 12.52, -7.22, 1.81], ["Cu", 14.31, -5.43, 1.82], ["Cu", 16.1, -3.62, 1.81], ["Cu", 14.33, -7.21, 3.61], ["Cu", 16.1, -5.41, 3.59], ["Cu", 3.56, -5.44, -5.42], ["Cu", 5.36, -3.61, -5.42], ["Cu", 7.13, -1.83, -5.4], ["Cu", 3.55, -7.27, -3.61], ["Cu", 7.14, -3.62, -3.6], ["Cu", 8.95, -1.83, -3.59], ["Cu", 10.78, -0.01, -3.6], ["Cu", 12.52, 1.8, -3.59], ["Cu", 5.36, -7.25, -1.79], ["Cu", 7.16, -5.46, -1.79], ["Cu", 10.75, -1.82, -1.79], ["Cu", 12.53, -0.01, -1.79], ["Cu", 5.36, -9.05, 0.02], ["Cu", 7.17, -7.23, 0.02], ["Cu", 8.95, -5.45, 0.03], ["Cu", 10.76, -3.64, 0.03], ["Cu", 12.51, -1.82, 0.02], ["Cu", 14.28, -0.02, 0.02], ["Cu", 5.37, -10.84, 1.79], ["Cu", 7.16, -9.04, 1.8], ["Cu", 8.94, -7.23, 1.8], ["Cu", 10.73, -5.43, 1.82], ["Cu", 12.53, -3.62, 1.81], ["Cu", 14.3, -1.81, 1.82], ["Cu", 7.16, -10.84, 3.59], ["Cu", 8.92, -9.05, 3.58], ["Cu", 10.73, -7.23, 3.59], ["Cu", 12.55, -5.4, 3.59], ["Cu", 14.33, -3.6, 3.58], ["Cu", 12.56, -7.2, 5.38], ["Cu", 14.35, -5.43, 5.39], ["Cu", 3.55, -3.62, -3.6], ["Cu", 5.31, -1.81, -3.63], ["Cu", 7.13, 0.0, -3.63], ["Cu", 3.52, -5.46, -1.8], ["Cu", 10.78, 1.84, -1.81], ["Cu", 12.56, 3.62, -1.78], ["Cu", 5.38, -5.44, 0.03], ["Cu", 7.18, -3.62, 0.0], ["Cu", 10.76, 0.0, 0.03], ["Cu", 12.53, 1.79, 0.02], ["Cu", 5.38, -7.23, 1.8], ["Cu", 7.16, -5.42, 1.8], ["Cu", 8.95, -3.66, 1.85], ["Cu", 10.78, -1.81, 1.86], ["Cu", 12.52, 0.0, 1.83], ["Cu", 5.38, -9.03, 3.57], ["Cu", 7.14, -7.23, 3.57], ["Cu", 8.92, -5.43, 3.6], ["Cu", 10.74, -3.6, 3.6], ["Cu", 12.54, -1.79, 3.61], ["Cu", 14.32, -0.02, 3.6], ["Cu", 5.37, -10.86, 5.41], ["Cu", 7.11, -9.08, 5.4], ["Cu", 14.36, -1.75, 5.41], ["Cu", 10.73, -7.24, 7.18], ["Cu", 12.55, -5.4, 7.19], ["Cu", 14.34, -3.6, 7.23], ["Cu", 1.77, -3.63, -1.79], ["Cu", 3.52, -1.81, -1.79], ["Cu", 5.3, 0.01, -1.78], ["Cu", 3.54, -3.63, 0.04], ["Cu", 5.35, -1.8, 0.03], ["Cu", 7.17, -0.01, 0.01], ["Cu", 8.95, 1.81, 0.03], ["Cu", 3.58, -5.42, 1.81], ["Cu", 5.38, -3.62, 1.8], ["Cu", 7.15, -1.82, 1.84], ["Cu", 8.95, 0.02, 1.86], ["Cu", 10.73, 1.79, 1.83], ["Cu", 3.6, -7.21, 3.58], ["Cu", 5.38, -5.42, 3.58], ["Cu", 7.15, -3.62, 3.6], ["Cu", 8.94, -1.81, 3.62], ["Cu", 10.74, -0.01, 3.62], ["Cu", 5.39, -7.21, 5.39], ["Cu", 7.13, -5.41, 5.39], ["Cu", 8.92, -3.6, 5.4], ["Cu", 10.72, -1.78, 5.4], ["Cu", 5.39, -9.03, 7.23], ["Cu", 7.12, -7.22, 7.22], ["Cu", 8.9, -5.41, 7.19], ["Cu", 1.79, -1.82, 0.01], ["Cu", 3.57, -0.02, 0.0], ["Cu", 5.36, 1.79, 0.0], ["Cu", 1.78, -3.67, 1.77], ["Cu", 3.61, -1.83, 1.79], ["Cu", 5.41, -0.03, 1.81], ["Cu", 3.61, -3.64, 3.59], ["Cu", 3.64, -5.42, 5.4], ["Cu", 3.62, -7.2, 7.21], ["Cu", 3.6, -7.23, -10.79], ["Ga", 14.28, -12.72, -1.85], ["Ga", 17.89, -9.03, -1.78], ["Ga", 14.31, -10.72, 0.01], ["Ga", 7.21, -5.5, -8.99], ["Ga", 5.36, -9.1, -7.35], ["Ga", 10.73, -3.69, -7.11], ["Ga", 5.37, -10.94, -5.36], ["Ga", 14.29, -5.44, -1.78], ["Ga", 8.89, -12.59, 0.0], ["Ga", 5.36, -7.28, -5.43], ["Ga", 7.16, -9.04, -1.8], ["Ga", 12.53, -9.05, 3.59], ["Ga", 5.35, -5.43, -3.59], ["Ga", 9.02, -3.74, -1.85], ["Ga", 16.14, -3.6, 5.41], ["Ga", 17.88, -7.23, 3.61], ["Ga", 5.26, -3.62, -1.7], ["Ga", 7.08, -1.74, -1.85], ["Ga", 9.03, 0.12, -1.83], ["Ga", 3.56, -7.24, 0.0], ["Ga", 9.01, -1.82, 0.17], ["Ga", 8.85, -7.31, 5.4], ["Ga", 10.73, -5.41, 5.38], ["Ga", 12.6, -3.52, 5.41], ["Ga", 10.75, 3.61, 0.01]]}, "run_times": ["relaxations with the learned potential PET-MAD, and not DFT, 4 runs (208 atoms): 35 to 42 s each on 4 vCPUs (AMD EPYC).", "PBEsol relaxation, in VASP, 4 runs (208 atoms): 903 to 4,623 s each on 32 vCPUs (AMD EPYC, Intel Xeon).", "r²SCAN single point with optical matrix elements, in VASP, 6 runs (208 atoms): 2,275 to 4,808 s each on 32 vCPUs (AMD EPYC, Intel Xeon).", "PBEsol single point with optical matrix elements, in VASP, 6 runs (208 atoms): 2,152 to 3,657 s each on 32 vCPUs (AMD EPYC, Intel Xeon).", "LDA single point with optical matrix elements, in VASP, 6 runs (208 atoms): 2,284 to 3,577 s each on 32 vCPUs (AMD EPYC, Intel Xeon)."]}